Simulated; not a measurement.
{"formula": "LuGa2", "space_group": "Imma", "property": "surface energy and work function", "of": {"face": "(0 0 1)", "termination": "2 Ga, with Lu at 0.80 Å beneath it as cut"}, "method": {"name": "r²SCAN on a slab", "program": "dft", "known_error": "In our r²SCAN tests, work functions were 0.2 eV too low on average and up to 0.7 (37 faces of 16 crystals), and five elements' mean surface energies within 21% of measurement; compounds' are untested."}, "notes": ["The surface stress is rough: in our test on one face of a metal, it went from 0.8 to 1.9 N/m with the mesh and the thickness.", "The cut breaks 28.3 Lu–Ga (3.04 to 3.49 Å) and 14.1 Ga–Ga (2.53 Å) bonds per nm², for the two new faces together.", "The slab is bare and stoichiometric. A learned potential (PET-OMat) chose its cut and starting positions, from which r²SCAN relaxed it. A reconstruction may have been missed, and no other thickness was tried."], "structure": {"cell": {"a": 4.152, "b": 6.812, "c": 8.028}, "sites": [["Lu", "4e", 0, 0.25, 0.0609], ["Ga", "8h", 0, 0.0505, 0.6599]], "relaxed_in": "r²SCAN", "starting_structure": "a calculated one from the Materials Project", "slab": {"atoms": 24, "thickness_A": 16.1, "surface_cell": {"a": 4.15, "b": 6.81, "gamma": 90.0}}}, "values": {"surface_energy_J_per_m2": 1.29, "work_function_eV": 4.38, "tensile_surface_stress_averaged_over_directions_N_per_m": 0.5, "outer_atoms_move_out_from_slab_middle_A": {"Ga": -0.07}}, "ground_state": {"method": "r²SCAN", "program": "dft", "energy_above_hull_meV_per_atom": 0, "magnetic_order": "none"}, "notes_on_the_results": {"notes": ["Another cut of this face gives 1.21 J/m²."]}, "run_times": {"this_property": ["The learned potential PET-OMat, first guess at the structure, which DFT may not use (6 atoms): 7 s on 4 vCPUs (Intel Xeon).", "The learned potential PET-OMat, screening and relaxations of candidate slabs, 3 runs (at most 112 atoms): from 24 s (1 face) to 91 s (12 faces) on 16 vCPUs, summing to 2.6 min.", "r²SCAN relaxation in a fixed cell, 4 runs (cell with vacuum): from 28 s (24 atoms, 54 k-points, 4 steps) to 51 s (30 atoms, 36 k-points, 5 steps) on 16 vCPUs (AMD EPYC), summing to 2.5 min.", "r²SCAN single point, 7 runs: from 12 s (6 atoms, 1,856 k-points) to 98 s (18 atoms, 196 k-points, cell with vacuum) on 16 vCPUs, summing to 4.8 min.", "Together these used 2.7 vCPU-hours.", "These runs were for 4 cuts of its faces together."]}}